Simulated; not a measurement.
{"formula": "AlNbO4", "space_group": "P2/c", "property": "Bader charges", "method": {"name": "r²SCAN, with Bader's analysis of the density", "program": "our DFT code", "known_error": "In our tests on over 100 crystals, our DFT code's and VASP's mean charges of an element differed by 0.01 e in the median, and by about 0.3 e at most, in perchlorates, where our DFT code's match a calculation with all the electrons."}, "notes": ["Sites are numbered by element in the order of the structure's list, and are given only where an element's atoms differ by 0.05 e or more.", "A Bader charge is not an oxidation state: in a salt it's usually smaller, and in an alloy it also counts how the atoms share the space.", "Our own script averages the atoms' charges, and gives any maximum of the density on a bond between two like atoms of a non-metal or metalloid to those atoms.", "The remaining notes are on the crystal's structure and ground state.", "In a wide-gap oxide of Ti, V, Nb, Ta, Mo or W, the gap in r²SCAN is typically 0 to 15% below the measured edge of absorption, by our tests."], "values": {"mean_charges_e": {"Al": 2.6, "Nb": 2.9, "O": -1.38}, "charges_of_unlike_sites_e": {"O1": -1.41, "O2": -1.34}, "mean_basin_volumes_Å3": {"Al": 3.2, "Nb": 8.9, "O": 12.0}}, "structure": {"cell": {"a": 4.542, "b": 5.45, "c": 4.867, "beta": 91.88}, "sites": [["Al", "2e", 0, 0.1572, 0.25], ["Nb", "2f", 0.5, 0.6894, 0.25], ["O", "4g", 0.2227, 0.11, 0.9299], ["O", "4g", 0.2665, 0.3817, 0.4137]], "relaxed_in": "r²SCAN", "starting_structure": "a calculated one from the Alexandria database"}, "ground_state": {"method": "r²SCAN", "program": "our DFT code", "energy_above_hull_meV_per_atom": 15, "magnetic_order": "none"}, "notes_on_the_results": {"notes": ["The remaining notes are on the crystal's structure and ground state.", "The crystal lies 15 meV per atom above another structure of this formula, one from the Materials Project in space group C2/m."]}, "run_times": {"this_property": ["Our DFT code, r²SCAN single point with Bader charges (12 atoms, 320 k-points): 19 s on 4 vCPUs (AMD EPYC)."]}}